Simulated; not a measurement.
{"formula": "Hf2Cr4Ge5", "space_group": "Ibam", "property": "orbital make-up of the electronic states", "method": {"name": "r²SCAN, with Löwdin's projections of the states", "program": "our DFT code", "known_error": "In our tests on 61 crystals, our DFT code and VASP agreed within 0.05 eV on a centre and 1 point on a share nine times in ten, but another choice of orbitals often changes a share by 10 to 60% of itself, and typically moves a centre by 0.1 eV, or by 0.3 for an early metal's d and 0.7 for a metal's p."}, "notes": ["Our DFT code projects the states on free atoms' orbitals, made orthogonal by Löwdin's method, and our own script averages over energy, so counts and shares are approximate.", "A shell's centre is the mean energy of the middle 80% of its filled states, over all its element's atoms, and its marks are the means around their 10% and 90% points. Its count includes its share of the bonds, so a formally empty shell has one too.", "Energies are from the Fermi level, and states are counted down to −17 eV. A shell may have gaps between its marks, so its centre is a mean and needn't be a level. Weight in a distant band can pull a mark far out, and the centre too.", "Densities of states are of both spins, and are converged to about 5%, except beside narrow peaks and in dips. Those at the Fermi level are averaged over about 0.1 eV, so beside a steep edge they take in its tail.", "The rest of the states lies in shells that aren't named, such as most elements' outer s, or in no orbital, as between the atoms. Most metals' empty p shells aren't projected on, so their neighbours' counts and shares take in part of that weight.", "These states are calculated without spin–orbit coupling, which would split Hf 5d.", "The remaining notes are on the crystal's structure and ground state.", "r²SCAN puts the magnetic metals Cr, Fe and Co too low in energy beside many of their compounds, so one that has been made can seem unstable, most of all where that element is among its competing phases.", "A non-collinear magnetic order, of which none was calculated, may be lower.", "r²SCAN can give a metal moments that are too large, or that the real one lacks, and can choose the wrong order.", "r²SCAN's large moments on Cr made several metals' volumes over 5% too large in our tests."], "caution": "The crystal's structure or ground state is in some doubt; see the notes after the results.", "values": {"filled_shells": {"Hf 5d": {"electrons_per_atom": 3.2, "centre_eV": -2.84, "lower_mark_eV": -7.7, "upper_mark_eV": -0.5}, "Cr 3d": {"electrons_per_atom": 5.1, "centre_eV": -2.25, "lower_mark_eV": -4.7, "upper_mark_eV": -0.6}, "Ge 4s": {"electrons_per_atom": 1.3, "centre_eV": -9.43, "lower_mark_eV": -11.7, "upper_mark_eV": -4.8}, "Ge 4p": {"electrons_per_atom": 3.0, "centre_eV": -3.82, "lower_mark_eV": -7.4, "upper_mark_eV": -1.5}}, "states_at_the_fermi_level_per_eV_per_atom": 0.56, "mean_states_per_eV_per_atom_in_ranges_from_the_fermi_level": {"−1.5 to 0 eV": 0.59, "−0.3 to 0 eV": 0.6, "0 to 0.3 eV": 0.54, "0 to 1.5 eV": 0.61}, "shares_at_the_fermi_level_percent": {"Cr 3d": 57, "Hf 5d": 20, "Ge 4p": 16, "Ge 4s": 3, "the rest": 4}, "states_at_the_fermi_level_per_eV_per_atom_of_its_element": {"Hf 5d": 0.61, "Cr 3d": 0.88, "Ge 4s": 0.034, "Ge 4p": 0.19}}, "structure": {"cell": {"a": 7.891, "b": 16.556, "c": 5.294}, "sites": [["Hf", "8j", 0.117, 0.1429, 0], ["Cr", "8g", 0, 0.307, 0.25], ["Cr", "8j", 0.2457, 0.4389, 0], ["Ge", "4a", 0, 0, 0.25], ["Ge", "8j", 0.0819, 0.567, 0], ["Ge", "8j", 0.203, 0.7896, 0]], "relaxed_in": "r²SCAN", "starting_structure": "a calculated one from the Materials Cloud three-dimensional crystals database, as copied in the data set Massive Atomic Diversity"}, "ground_state": {"method": "r²SCAN", "program": "our DFT code", "energy_above_hull_meV_per_atom": 4, "magnetic_order": "antiferromagnetic"}, "notes_on_the_results": {"notes": ["Within 1.5 eV of the Fermi level the density of states, per eV and atom and averaged over about 0.1 eV, is highest (0.70) at +0.80 eV. Within 1.5 eV of the Fermi level it is lowest (0.47) at −0.50 eV.", "The remaining notes are on the crystal's structure and ground state.", "In its magnetic order, a distortion strains the crystal by up to 0.6% and shifts atoms by up to 0.06 Å, which is averaged out in the structure that is given."]}, "run_times": {"this_property": ["Our DFT code, r²SCAN single point with density of states (44 atoms, 84 k-points, 520-point k-mesh for the density of states, spin-polarised): 21 min on 16 vCPUs (AMD EPYC)."]}}